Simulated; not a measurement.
{"formula": "Ni3AgZn4", "space_group": "R-3m", "property": "relaxed structure and formation energy", "method": {"name": "r²SCAN", "program": "dft", "known_error": "On alloys and other crystals with few anions or none in our tests, it missed measured formation enthalpies by 0.05 eV per atom and volumes by 1.5% on average. Its competing phases and elements may have used any of our builds. Put on one zero, their energies agreed within 0.13 meV per atom in nine of ten, but about one magnetic run in fifty ended in another state."}, "notes": ["A learned potential took the relaxation's first steps, and DFT finished it. No distortion of lower symmetry was looked for, except any that an order of spins or orbitals brings, so the crystal may be unstable against one.", "The hull is built from a list of measured and predicted phases of these elements, in the same method. Most of those were relaxed by a learned potential and then loosely by DFT, which in a few left the potential's cell as it was.", "In our tests the cohesive energies of 22 transition metals missed by 0.4 eV per atom on average, and a compound carries its elements' errors in proportion.", "The states at the Fermi level are averaged over about 0.1 eV.", "A label such as Ni1 counts that element's sites, in the structure's order.", "The formation energy is relative to ferromagnetic fcc Ni, fcc Ag and hcp Zn.", "Our list of phases has no other structure of this formula, so none was compared."], "values": {"formation_energy_eV_per_atom": -0.135, "energy_above_hull_meV_per_atom": 74, "cohesive_energy_eV_per_atom": 2.97, "band_gap_eV": 0.0, "states_at_fermi_level_per_eV_per_atom": 0.47, "unenhanced_sommerfeld_coefficient_mJ_per_K2_per_mol_of_atoms": 1.11, "density_g_per_cm3": 9.02, "volume_Å3_per_atom": 12.55, "magnetic_order": "none", "dimensions_of_bonding": 3, "is_polar": false, "nearest_neighbours_Å": {"Ni–Zn": 2.42, "Ag–Zn": 2.58}, "neighbours": {"Ni1": "8 Zn (2 at 2.42 and 6 at 2.50 Å) and 6 Ni at 2.92 Å", "Ni2": "8 Zn at 2.45 to 2.71 Å, 3 Ni at 2.92 Å and 3 Ag at 2.94 Å", "Ag": "8 Zn (6 at 2.58 and 2 at 2.65 Å) and 6 Ni at 2.94 Å", "Zn1": "5 Ni (1 at 2.42, 3 at 2.49 and 1 at 2.71 Å), 3 Ag at 2.58 Å and 3 Zn at 2.90 Å", "Zn2": "7 Ni (1 at 2.45, 3 at 2.50 and 3 at 2.56 Å), 1 Ag at 2.65 Å and 6 Zn (3 at 2.82 and 3 at 2.90 Å)"}, "lowest_mixture_of_other_formulas": [{"formula": "NiZn", "space_group": "P4/mmm", "share_of_atoms": 0.642, "formation_energy_eV_per_atom": -0.254, "structure_is_from": "the Materials Project"}, {"formula": "Ni16Zn53", "space_group": "Cmce", "share_of_atoms": 0.233, "formation_energy_eV_per_atom": -0.201, "structure_is_from": "the Materials Project"}, {"formula": "Ag", "share_of_atoms": 0.125}], "energy_above_that_mixture_meV_per_atom": 74}, "structure": {"cell": {"a": 4.124, "c": 20.446}, "sites": [["Ni", "3a", 0, 0, 0], ["Ni", "6c", 0, 0, 0.2507], ["Ag", "3b", 0, 0, 0.5], ["Zn", "6c", 0, 0, 0.1183], ["Zn", "6c", 0, 0, 0.3705]], "relaxed_in": "r²SCAN", "before_relaxation": {"source": "a calculated one from the Alexandria database", "space_group": "R-3m", "cell": {"a": 4.192, "c": 20.748}, "sites": [["Ni", "3a", 0, 0, 0], ["Ni", "6c", 0, 0, 0.2505], ["Ag", "3b", 0, 0, 0.5], ["Zn", "6c", 0, 0, 0.1183], ["Zn", "6c", 0, 0, 0.3705]]}}, "notes_on_the_results": {"notes": ["No lower state came from starting with parallel or opposed spins."]}, "run_times": {"relaxation_and_ground_state": ["The learned potential PET-OMat, first guess at the structure, which DFT may not use (8 atoms): 9 s on 4 vCPUs (Intel Xeon).", "r²SCAN single point, 10 runs: from 7 s (8 atoms, 392 k-points, light settings) to 26 s (16 atoms, 196 k-points, spin-polarised, light settings) on 4 vCPUs (AMD EPYC), summing to 2.5 min.", "r²SCAN single point, 2 runs (16 atoms, 196 k-points, spin-polarised, light settings): 16 to 34 s each on 16 vCPUs (AMD EPYC).", "r²SCAN relaxation (8 atoms, 392 k-points, 6 steps): 13 s on 4 vCPUs (AMD EPYC).", "r²SCAN relaxation (8 atoms, 864 k-points, 4 steps): 10 s on 16 vCPUs (AMD EPYC).", "r²SCAN single point with band energies (8 atoms, 500 k-points, bands at 213 k-points): 17 s on 4 vCPUs (AMD EPYC).", "Together these used 28 vCPU-minutes."]}}